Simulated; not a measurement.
{"formula": "Ba2Cu2As3", "space_group": "Cmcm", "property": "relaxed structure and formation energy", "method": {"name": "r²SCAN+rVV10", "program": "dft"}, "notes": ["A learned potential took the relaxation's first steps, and DFT finished it. No distortion of lower symmetry was looked for, except any that an order of spins or orbitals brings, so the crystal may be unstable against one.", "The hull is built from a list of measured and predicted phases of these elements, in the same method. Most of those were relaxed by a learned potential and then loosely by DFT, which in a few left the potential's cell as it was.", "In our tests the cohesive energies of 22 transition metals missed by 0.4 eV per atom on average, and a compound carries its elements' errors in proportion.", "The states at the Fermi level are averaged over about 0.1 eV.", "A label such as Ba1 counts that element's sites, in the structure's order.", "The formation energy is relative to bcc Ba, fcc Cu and grey As.", "Our list of phases has no other structure of this formula, so none was compared."], "values": {"formation_energy_eV_per_atom": -0.757, "energy_above_hull_meV_per_atom": 84, "cohesive_energy_eV_per_atom": 3.88, "band_gap_eV": 0.0, "states_at_fermi_level_per_eV_per_atom": 0.23, "unenhanced_sommerfeld_coefficient_mJ_per_K2_per_mol_of_atoms": 0.55, "density_g_per_cm3": 6.0, "volume_Å3_per_atom": 24.78, "magnetic_order": "none", "dimensions_of_bonding": 3, "is_polar": false, "nearest_neighbours_Å": {"Cu–As": 2.32, "Ba–As": 3.37}, "neighbours": {"Ba1": "9 As (4 at 3.44, 4 at 3.47 and 1 at 3.50 Å)", "Ba2": "8 As (2 at 3.37, 4 at 3.40 and 2 at 3.77 Å) and 6 Cu (4 at 3.37 and 2 at 3.58 Å)", "Cu": "3 As (1 at 2.32 and 2 at 2.49 Å) and 1 Cu at 2.34 Å [CuAs₃, with angles of 113 and 121°]", "As1": "4 Cu at 2.49 Å and 5 Ba (2 at 3.37, 1 at 3.50 and 2 at 3.77 Å)", "As2": "1 Cu at 2.32 Å, 1 As at 2.38 Å (Cu–As–As 127°) and 6 Ba (2 at 3.40, 2 at 3.44 and 2 at 3.47 Å)"}, "lowest_mixture_of_other_formulas": [{"formula": "Ba2Cu3As4", "space_group": "Ibam", "share_of_atoms": 0.551, "formation_energy_eV_per_atom": -0.704, "structure_is_by_analogy": true}, {"formula": "BaCuAs", "space_group": "P6_3/mmc", "share_of_atoms": 0.306, "formation_energy_eV_per_atom": -0.912, "structure_is_from": "the Materials Project"}, {"formula": "Ba3As4", "space_group": "Fdd2", "share_of_atoms": 0.143, "formation_energy_eV_per_atom": -1.213, "structure_is_by_analogy": true}], "energy_above_that_mixture_meV_per_atom": 84}, "structure": {"cell": {"a": 4.159, "b": 22.147, "c": 7.532}, "sites": [["Ba", "4c", 0, 0.0356, 0.25], ["Ba", "4c", 0, 0.8135, 0.25], ["Cu", "8f", 0, 0.3392, 0.5947], ["As", "4c", 0, 0.1938, 0.25], ["As", "8f", 0, 0.4223, 0.0922]], "relaxed_in": "r²SCAN+rVV10", "before_relaxation": {"source": "a calculated one from the Alexandria database", "space_group": "Cmcm", "cell": {"a": 4.226, "b": 22.322, "c": 7.674}, "sites": [["Ba", "4c", 0, 0.0357, 0.25], ["Ba", "4c", 0, 0.8141, 0.25], ["Cu", "8f", 0, 0.3393, 0.5942], ["As", "4c", 0, 0.1938, 0.25], ["As", "8f", 0, 0.4231, 0.0923]]}}, "notes_on_the_results": {"notes": ["Through its 9 As, Ba1 shares faces with 7 Ba, edges with 6 Ba and 4 Cu, and corners with 6 Ba and 4 Cu. Through its 8 As, Ba2 shares faces with 5 Ba, edges with 6 Ba and 6 Cu, and corners with 8 Ba and 8 Cu. Through its 3 As, Cu shares edges with 5 Ba and 1 Cu, and corners with 6 Ba and 4 Cu (Cu–As–Cu 113 to 146°).", "No moments survive from a start with parallel spins.", "Its electrons could fill whole bands, but these overlap the next by at least 1.58 eV."], "on_the_method": {"known_error": "On compounds with a large volume per atom in our tests, it missed measured formation enthalpies by 0.06 eV per atom and volumes by 1.7% on average. Its competing phases and elements may have used any of our builds. Put on one zero, their energies agreed within 0.13 meV per atom in nine of ten, but about one magnetic run in fifty ended in another state."}}, "run_times": {"relaxation_and_ground_state": ["The learned potential PET-MAD, first guess at the structure, which DFT may not use (14 atoms): 16 s on 4 vCPUs (Intel Xeon).", "r²SCAN+rVV10 single point (14 atoms, 36 k-points, spin-polarised): 31 s on 4 vCPUs (Intel Xeon).", "r²SCAN+rVV10 single point, 3 runs (14 atoms): from 9 s (288 k-points) to 30 s (135 k-points, spin-polarised, light settings) on 16 vCPUs, summing to 52 s.", "r²SCAN+rVV10 relaxation (14 atoms, 135 k-points, 5 steps): 25 s on 16 vCPUs (Intel Xeon).", "r²SCAN+rVV10 single point with band energies (14 atoms, 144 k-points, bands at 152 k-points): 32 s on 16 vCPUs (Intel Xeon).", "Together these used 32 vCPU-minutes."]}}